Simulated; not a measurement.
{"series": "Si(CH3)3*, on the clean faces of conductors", "what_changes": "the face", "about": "These values are gathered from the members' own records, and the series may have further members that aren't given here. A pair of members is compared in the methods that have both. The methods disagree on it if two put it in opposite orders, each by more than any stated margin, and it's otherwise too close to tell if one is within that margin. Signs are counted likewise. A percentage is null where the mean size is within the margin. Agreement between methods doesn't show that they're right.", "quantities": [{"quantity": "the energy of 3 CH4(g) + SiH4(g) → Si(CH3)3* + 3.5 H2(g), in eV", "methods_and_checks": ["Plane-wave PAW DFT. rev-vdW-DF2 made the structures and vibrations, from starts that learned potentials proposed, and r²SCAN+rVV10, optB88-vdW and RPBE are single points on those structures. optB88-vdW is close kin to rev-vdW-DF2, so their agreement shows little, and RPBE has no dispersion, so it binds large fragments too weakly. A star marks what is adsorbed. Each fragment is alone in its cell on a clean face, where a film that grows is crowded and rough. Energies are electronic, with no zero-point energy unless they say so. Against 9 binding energies of H, O and small molecules on Ru, Rh and Ir, derived from measurements, the mean absolute error was 0.33 eV (29% of the mean size) in rev-vdW-DF2, 0.49 (43%) in r²SCAN+rVV10, 0.33 (29%) in optB88-vdW and 0.29 (25%) in RPBE. In rev-vdW-DF2, all of them were too strong. RPBE's error is mostly that of NH₃ and two alkanes, which it binds too weakly or not at all. In rev-vdW-DF2, 7 differences between them of over 0.2 eV (0.61 on average) were 25% off, and 100% had the right sign. So rev-vdW-DF2 missed our pass mark (0.2 eV and 25%, with differences under 50% off and 85% right in sign). Trends between faces are barely tested. No measured case had a halogen, a precursor or a large ligand, or was on Mo or a compound."], "members": [{"member": "Co(0001)", "rev-vdW-DF2": -0.18, "r²SCAN+rVV10": -0.27, "optB88-vdW": -0.19, "RPBE": 1.15}, {"member": "Cu(111)", "rev-vdW-DF2": 0.19, "r²SCAN+rVV10": 0.03, "optB88-vdW": 0.16, "RPBE": 1.42}, {"member": "Ir(111)", "rev-vdW-DF2": -0.72, "r²SCAN+rVV10": -0.91, "optB88-vdW": -0.79, "RPBE": 0.61}, {"member": "Mo(110)", "rev-vdW-DF2": -0.51, "r²SCAN+rVV10": -0.64, "optB88-vdW": -0.43, "RPBE": 0.89}, {"member": "Ni(111)", "rev-vdW-DF2": -0.27, "r²SCAN+rVV10": -0.26, "optB88-vdW": -0.29, "RPBE": 1.09}, {"member": "Pt(111)", "rev-vdW-DF2": -0.92, "r²SCAN+rVV10": -1.12, "optB88-vdW": -1.01, "RPBE": 0.42}, {"member": "Ru(0001)", "rev-vdW-DF2": -0.53, "r²SCAN+rVV10": -0.76, "optB88-vdW": -0.42, "RPBE": 1.02}, {"member": "W(110)", "rev-vdW-DF2": -0.54, "r²SCAN+rVV10": -0.77, "optB88-vdW": -0.43, "RPBE": 0.84}, {"member": "η₂-CuAl(001)", "rev-vdW-DF2": 0.15, "r²SCAN+rVV10": 0.26, "optB88-vdW": 0.04, "RPBE": 1.09}, {"member": "θ-CuAl₂(001)", "rev-vdW-DF2": 0.27, "r²SCAN+rVV10": 0.4, "optB88-vdW": 0.19, "RPBE": 1.14}, {"member": "θ-CuAl₂(101)", "rev-vdW-DF2": 0.26, "r²SCAN+rVV10": 0.21, "optB88-vdW": 0.23, "RPBE": 1.23}], "agreement": {"margin": 0.05, "all methods but RPBE": {"on_each_member's_sign": {"agree": 9, "disagree": 0, "too_close_to_tell": 2}, "on_each_pair's_order": {"agree": 47, "disagree": 1, "too_close_to_tell": 7}}, "all methods": {"on_each_member's_sign": {"agree": 2, "disagree": 7, "too_close_to_tell": 2}, "on_each_pair's_order": {"agree": 41, "disagree": 6, "too_close_to_tell": 8}}, "r²SCAN+rVV10 against rev-vdW-DF2": {"on_each_member's_sign": {"agree": 10, "disagree": 0, "too_close_to_tell": 1}, "on_each_pair's_order": {"agree": 48, "disagree": 0, "too_close_to_tell": 7}, "mean_difference": -0.0936, "mean_absolute_difference_as_percent_of_the_mean_size": 33.7, "mean_absolute_difference_in_changes_between_members_as_percent_of_their_mean_size": 30.1}, "optB88-vdW against rev-vdW-DF2": {"on_each_member's_sign": {"agree": 10, "disagree": 0, "too_close_to_tell": 1}, "on_each_pair's_order": {"agree": 49, "disagree": 0, "too_close_to_tell": 6}, "mean_difference": -0.0127, "mean_absolute_difference_as_percent_of_the_mean_size": 16.3, "mean_absolute_difference_in_changes_between_members_as_percent_of_their_mean_size": 18.3}, "RPBE against rev-vdW-DF2": {"on_each_member's_sign": {"agree": 4, "disagree": 7}, "on_each_pair's_order": {"agree": 43, "disagree": 3, "too_close_to_tell": 9}, "mean_difference": 1.25, "mean_absolute_difference_as_percent_of_the_mean_size": 301.8, "mean_absolute_difference_in_changes_between_members_as_percent_of_their_mean_size": 49.0}}}]}